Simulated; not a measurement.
{"formula": "MgMn3Te4", "space_group": "P-4m2", "property": "magnetic ordering temperature, exchange couplings and magnons", "method": {"name": "r²SCAN linear response, with a classical Monte Carlo", "program": "The DFT code and UppASD 6.0.2", "known_error": "On insulators it came within a fifth of the measured ordering temperature for 10 of 16 in our first test, but within a quarter for only 3 of 11 in a second, where it gave 0.5 to 5 times the measured one."}, "notes": ["The spins are turned slightly, with all the electrons free to relax, and the energy is mapped on E = −Σ J e·e over pairs of unit vectors, so a positive J favours parallel spins.", "The response is on a k-mesh of 75 points, with 172 empty bands and a smearing of 0.05 eV.", "The Curie–Weiss temperature is much rougher than an ordering temperature, and can have the wrong sign where couplings compete.", "A coupling's neighbours are the number of such pairs that an atom of its first site has, on average.", "With the same couplings, quantum spins S would have mean-field and Curie–Weiss temperatures (S + 1)/S times as large as these classical ones.", "For Cr, Mn, Fe and Ni, r²SCAN's couplings are about 1.1 to 1.7 times too strong (judging by Alaei et al., arXiv:2504.15764). Classical spins order too low, which partly hides that in the temperature.", "An element's sites are numbered as they come in the structure.", "The values leave out spin–orbit coupling.", "The remaining notes are on the crystal's structure and ground state.", "Without a U, the gap in r²SCAN+rVV10 of a compound with moments on an open d shell can be several times too narrow.", "With spin–orbit coupling a gap in r²SCAN+rVV10 is usually too narrow, so it needn't be nearer the real one than the gap without.", "r²SCAN+rVV10 can choose the wrong magnetic order, or give one to a crystal that really has none."], "caution": "Some of these results are doubtful; see the notes after them.", "structure": {"cell": {"a": 4.462, "c": 12.656}, "sites": [["Mg", "1a", 0, 0, 0], ["Mn", "1d", 0, 0, 0.5], ["Mn", "2f", 0.5, 0.5, 0.2537], ["Te", "2g", 0, 0.5, 0.1307], ["Te", "2g", 0, 0.5, 0.6231]], "relaxed_in": "r²SCAN+rVV10", "starting_structure": "a calculated one from the Alexandria database"}, "values": {"neel_temperature_K": 96, "mean_field_temperature_K": 190, "curie_weiss_temperature_K": -418, "model_keeps_the_order": true, "magnon_bandwidth_meV": 28, "mean_spins_with_what_they_induce_μB": {"Mn1": 4.81, "Mn2": 4.85}, "chief_couplings": [{"pair": "Mn1–Mn2", "distance_Å": 4.44, "neighbours": 8, "spins": "half opposed", "J_meV": -11.8}, {"pair": "Mn1–Mn1", "distance_Å": 4.46, "neighbours": 4, "spins": "opposed", "J_meV": -10.9}, {"pair": "Mn2–Mn2", "distance_Å": 4.46, "neighbours": 4, "spins": "opposed", "J_meV": -11.8}, {"pair": "Mn2–Mn2", "distance_Å": 9.0, "neighbours": 4, "spins": "opposed", "J_meV": -0.41}]}, "ground_state": {"method": "r²SCAN+rVV10", "program": "dft", "energy_above_hull_meV_per_atom": 25, "magnetic_order": "antiferromagnetic"}, "notes_on_the_results": {"notes": ["In this calculation it is an insulator.", "All of one atom's couplings add up to: Mn1 +43.4, Mn2 +49.1 meV. In such a sum each counts as positive where it favours this order. The model fades them out between 7 and 14 Å, and each sum is of the faded ones, though the chief couplings are given whole. In the model, parallel spins lie 78 meV per spin above this order, with the structure held.", "This order isn't quite stable in the model, but cooling it in UppASD finds nothing that is lower by a thousandth of its energy.", "Couplings that oppose this order cancel 41% of those that favour it. The Monte Carlo's figure is sensitive to errors in that share.", "The magnons are from linear spin-wave theory without anisotropy, and a softer mode lies below the long waves, so no speed is given for them."]}, "run_times": {"this_property": ["r²SCAN single point (16 atoms, 36 k-points, spin-polarised, light settings): 22 s on 4 vCPUs (AMD EPYC).", "r²SCAN single point with exchange couplings (16 atoms, 75 k-points, spin-polarised): 8.7 min on 16 vCPUs (AMD EPYC).", "UppASD, classical Heisenberg Monte Carlo temperature scan with the model's ground state and spin waves (6 spins and 390 couplings per cell, supercells of some thousands of spins): 53 s on 16 vCPUs (AMD EPYC).", "Together these used 2.6 vCPU-hours."]}}